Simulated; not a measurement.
{"molecule": "Zn(NiPr2)", "what": "The cross section and rate for the ionisation of (diisopropylamido)zinc by electrons, with its polarisability, in the gas", "formula": "C6H14NZn", "ligands": {"NiPr2": "diisopropylamido"}, "about": "Each species is calculated as one molecule in vacuum, in its lowest form found. Molecules are chosen to fill series, and some have never been made.", "series": ["The ions of ZnX, in the gas"], "method": {"structure": "The lowest form found of the neutral, a doublet, from starts that the learned potential OrbMol-v2 proposed. It was relaxed in ωB97X-D3(BJ), in PySCF.", "cross_section": "The binary-encounter-Bethe (BEB) model of Kim and Rudd (Phys. Rev. A 50, 3954), a formula with no fitted constant, on the binding and kinetic energies of Hartree–Fock orbitals from PySCF 2.15.1. Those are in def2-TZVP. The level with the largest share (99%) of the orbital that ωB97X-D3(BJ)'s ion lacks is moved to ωB97M-V's vertical ionisation energy, as is any that lies above that, and the others keep Hartree–Fock's energies, which are often too deep. The rates depend strongly on those levels, so they're rougher than the peak. It's the total over all the ions that a collision gives, but leaves out excitation followed by autoionisation. Orbitals of like energies are listed together. Atoms beyond Ne have that basis uncontracted, and SBKJC core potentials, after Huo and Kim (Chem. Phys. Lett. 319, 576). Ionisation from those cores is left out.", "on_G₀W₀'s_levels": "The same sum, on ωB97X-D3(BJ)'s orbitals in that basis, with their binding energies from PySCF's G₀W₀ (density-fitted, by analytic continuation), and with no level moved. Each estimates a band of the photoelectron spectrum, without spin–orbit coupling, though beyond about 20 eV a real band often breaks up into satellites. Levels that DFT puts deeper than 40 eV only keep DFT's energies, and are marked so. A level's make-up is Löwdin's, in the free atoms' orbitals. Each spin has levels of its own, which only roughly stand for the ion's multiplets.", "dipole_and_polarisability": "ωB97M-V without its VV10 term, in PySCF, with all electrons in x2c-TZVPPall and diffuse functions. The polarisability is the electronic part alone, from the dipole in small static fields."}, "checks_against_measurements": ["On 13 measured peak cross sections of main-group molecules (etchants, CO2 and halides of Si, Ga, Ge and Sn), BEB on Hartree–Fock's levels is off by a mean of 1.54 Å² (20.6%), and it misses the limits that were set beforehand (20% in values, 50% in their differences, and 85% of those with the right sign). Its mean signed error is -9.8%, and its largest is 3.71 Å². Its differences between related molecules are 38% off, and 10 of the 11 that are clearly not zero have the right sign. On those 13, BEB on G₀W₀'s levels is off by 22.7%, and misses the limits too. On 7 more (alcohols, oxides of nitrogen and C2H2), which are too few to judge, the two are off by 12.5% and 20.6%, or 16.1% and 19.5% with a rough value for SiMe4.", "The rates, and the cross sections away from the peak, aren't checked.", "On 240 measured photoelectron bands up to 20 eV, of 50 small closed-shell molecules with no metal (matched in order), G₀W₀ is off by a mean of 0.24 eV (1.6%) and at most 1.0 eV, which passes the limit of 3% that was set beforehand. On 58 measured first bands of closed shells, many with heavy atoms, G₀W₀ is off by a mean of 0.15 eV (1.3%) and at most 0.5 eV, which passes the limit of 3% that was set beforehand. Radicals' aren't checked.", "On 16 measured polarisabilities (of hydrides, halides, three metallocenes and OsO4), ωB97M-V is off by a mean of 0.31 Å³ (3.6%), which passes the limit of 6% that was set beforehand, as do its trends. It had no case like this one, so this counts as unchecked."], "vertical_ionisation_energy_eV": {"ωB97M-V": 7.22, "PBE0-D3(BJ)": 7.06, "r²SCAN-D4": 7.04, "B2GP-PLYP-D3(BJ)": 7.21}, "Hartree–Fock_orbitals_[binding_eV,kinetic_eV,electrons]": [[7.8, 20.0, 1], [8.5, 45.3, 2, "moved to the ionisation energy"], [11.2, 41.1, 1], [11.8, 37.5, 1], [12.5, 38.8, 2], [12.8, 33.6, 2], [13.2, 31.5, 3], [13.4, 34.5, 3], [14.5, 26.9, 4], [15.1, 29.1, 4], [15.4, 31.4, 2], [16.2, 29.0, 2], [16.8, 28.0, 2], [17.6, 31.2, 2], [19.9, 84.5, 2], [21.3, 234.3, 3], [21.4, 299.1, 6], [21.7, 105.6, 2], [21.7, 228.5, 1], [25.2, 35.0, 4], [26.2, 43.8, 2], [28.6, 36.0, 2], [31.9, 44.0, 2], [106.0, 151.1, 6], [158.2, 79.2, 2], [305.3, 435.9, 12], [421.7, 601.9, 2]], "BEB_cross_section_Å²": {"8 eV": 0.206, "10 eV": 0.989, "12 eV": 1.72, "15 eV": 3.5, "20 eV": 7.96, "30 eV": 14.5, "50 eV": 20.0, "70 eV": 21.3, "100 eV": 20.8, "200 eV": 16.8, "500 eV": 10.2, "1000 eV": 6.27}, "its_peak": {"eV": 76, "Å²": 21.3}, "BEB_rate_coefficient_for_Maxwellian_electrons_m³_per_s": {"kT = 2 eV": {"value": 1.1e-15, "with_the_methods'_highest_and_lowest_ionisation_energies": [1.1e-15, 1.2e-15]}, "kT = 3 eV": {"value": 6.1e-15, "with_the_methods'_highest_and_lowest_ionisation_energies": [6.1e-15, 6.4e-15]}, "kT = 5 eV": {"value": 3.2e-14, "with_the_methods'_highest_and_lowest_ionisation_energies": [3.2e-14, 3.3e-14]}, "kT = 10 eV": {"value": 1.5e-13, "with_the_methods'_highest_and_lowest_ionisation_energies": [1.5e-13, 1.5e-13]}}, "on_G₀W₀'s_levels": {"G₀W₀_levels_[binding_eV,kinetic_eV,electrons,make-up]": [[7.5, 48.2, 2, "74% N 2p"], [7.6, 27.0, 1, "61% Zn 4s"], [10.6, 42.8, 1, "31% N 2p, 26% C 2p"], [11.1, 39.2, 1, "32% C 2p, 22% H 1s"], [11.7, 39.7, 2, "66% C 2p"], [12.0, 35.6, 2, "67% C 2p, 27% H 1s"], [12.4, 31.6, 2, "51% C 2p, 42% H 1s"], [12.5, 35.0, 2, "56% C 2p, 30% H 1s"], [12.5, 41.5, 2, "50% C 2p, 30% H 1s"], [13.7, 28.5, 4, "58% C 2p, 37% H 1s"], [14.1, 30.5, 2, "66% C 2p, 26% H 1s"], [14.2, 39.7, 4, "58% C 2p, 29% H 1s"], [15.0, 41.8, 2, "62% C 2p, 23% H 1s"], [15.6, 41.0, 2, "65% C 2p, 22% H 1s"], [16.0, 168.5, 2, "50% Zn 3d, 31% C 2p"], [16.6, 272.8, 6, "89% Zn 3d"], [16.7, 300.4, 2, "99% Zn 3d"], [16.8, 157.3, 2, "48% Zn 3d, 30% C 2p"], [18.3, 54.9, 2, "32% C 2p, 24% H 1s"], [19.3, 38.8, 2, "32% C 2s, 29% H 1s"], [22.2, 35.7, 4, "48% C 2s, 33% H 1s"], [22.8, 42.8, 2, "36% C 2s, 23% H 1s"], [24.8, 36.8, 2, "60% C 2s, 21% H 1s"], [27.1, 44.3, 2, "38% C 2s, 34% N 2s"], [90.1, 150.4, 6, "100% Zn 3p", "DFT's"], [137.4, 78.8, 2, "100% Zn 3s", "DFT's"], [279.5, 435.5, 12, "99% C 1s", "DFT's"], [391.0, 601.4, 2, "100% N 1s", "DFT's"]], "BEB_cross_section_Å²": {"8 eV": 0.151, "10 eV": 0.846, "12 eV": 1.61, "15 eV": 3.99, "20 eV": 8.94, "30 eV": 16.1, "50 eV": 22.0, "70 eV": 23.3, "100 eV": 22.8, "200 eV": 18.5, "500 eV": 11.3, "1000 eV": 6.97}, "its_peak": {"eV": 76, "Å²": 23.3}, "BEB_rate_coefficient_for_Maxwellian_electrons_m³_per_s": {"kT = 2 eV": 1.1e-15, "kT = 3 eV": 6.4e-15, "kT = 5 eV": 3.5e-14, "kT = 10 eV": 1.7e-13}, "agreement": "Its first level, at 7.46 eV, is 3% above ωB97M-V's vertical ionisation energy. Its peak is 9% above that on Hartree–Fock's levels, and its rate at kT = 3 eV is 4% above theirs."}, "in_ωB97M-V": {"dipole_moment_D": 0.19, "mean_polarisability_Å³": 17.7}, "atoms_in_ωB97X-D3(BJ)_Å": "Zn 0.000 0.000 0.000; C 2.683 1.398 -2.336; C 1.516 1.964 -1.514; C 0.220 1.906 -2.322; N 1.344 1.271 -0.247; C 2.285 1.605 0.810; C 2.312 0.493 1.858; C 1.966 2.953 1.471; H 2.469 0.355 -2.624; H 2.855 1.986 -3.253; H 3.618 1.401 -1.755; H 1.729 3.034 -1.318; H -0.612 2.369 -1.767; H -0.049 0.856 -2.545; H 0.323 2.421 -3.290; H 3.306 1.673 0.382; H 2.606 -0.468 1.406; H 3.014 0.722 2.674; H 1.313 0.373 2.318; H 2.734 3.233 2.212; H 0.991 2.899 1.983; H 1.909 3.760 0.725", "run_times": ["ωB97X-D3(BJ) relaxations of a neutral species, with its vibrations, and its single points in four functionals and with spin–orbit coupling, and its ions at that structure, its Hartree–Fock orbitals and its dipole in small fields, in PySCF (22 atoms): 2,557 s on 8 vCPUs (AMD EPYC).", "ωB97X-D3(BJ) single points of a neutral and its cation, with the neutral's Hartree–Fock orbitals and G0W0 levels, in PySCF (22 atoms): 486 s on 8 vCPUs (AMD EPYC)."]}